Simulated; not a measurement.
{"material": "amorphous Hf₆₃Zr₃₇ oxide", "family": "amorphous high-κ oxides", "design": {"base": "Hf", "second": "Zr", "second_percent": 37, "third": null, "third_percent": 0, "fourth": null, "fourth_percent": 0, "nitrogen": 0}, "nominal_atomic_percent": {"Hf": 21.0, "O": 66.67, "Zr": 12.33}, "method": "One cell of this glass, which learned potentials quenched from the melt and DFT then relaxed. One cell's values scatter about the glass's. Springs kept the hot anions from pairing. So fast a quench leaves more disorder than a real glass has, and the composition may really crystallise or unmix. VASP then calculated the cells in r²SCAN+rVV10 at one k-point, without spin. A cell counts as relaxed if no force is over 0.15 eV/Å. A learned potential proposes how the ions follow a strain or a field, and directions in which it slides are pinned. That can leave one cell's modulus a fifth too high. The moduli are Voigt's averages, an upper bound. Neighbours are counted within 1.32 times the cation's usual distance to its three nearest anions, and their means are over the cations. The mean bond length averages each kind of bond's median. The formation energy is from the elements' crystals and molecules, whose runs had their own cutoff and k-meshes, with no correction. The electrons' responses are plain r²SCAN's. The spectrum is of independent electrons on a finer mesh, with the empty bands raised by HSE06's shift. Tauc's line is fitted where α is 30,000 to 200,000 per cm, and no gap is given where it ends well below the cells' lowest transitions. The index is at 633 nm, from ε∞ in a finite field, with that spectrum's dispersion.", "check_against_measurements": {"summary": "Against measurements on dense films and bulk glasses of oxides and oxynitrides, this method's mean error, and its root-mean-square error in a change, were: density 1% low and 5% (45 cases); Young's modulus 18% low and 21% (29 cases); index 1% high and 3% (34 cases); dielectric constant κ 3% low and 37% (76 cases); Tauc gap 13% low and 23% (31 cases, and 1 with no value). Over amorphous materials of all sorts, they were 1% high and 2% for 50 bond lengths, and 1% high and 13% for 53 coordination numbers. No formation energy or thermal conductivity was compared.", "properties": {"density": {"bar": "met", "least_change_taken_as_resolved": "12%"}, "Young's modulus": {"bar": "missed, with an error in a change of 21% (23% among films), against a bar of 11% and 64% for predicting no change", "least_change_taken_as_resolved": "26%"}, "refractive index": {"bar": "missed, with an error in a change of 4.1% among films, against a bar of 3.5% and 19% for predicting no change", "least_change_taken_as_resolved": "7%"}, "dielectric constant κ": {"bar": "missed, with an error in a change of 37% (45% among films), against a bar of 15% and 90% for predicting no change", "least_change_taken_as_resolved": "57%"}, "Tauc gap": {"bar": "missed, with an error in a change of 23%, against a bar of 9% and 39% for predicting no change", "least_change_taken_as_resolved": "26%"}, "mean bond length": {"bar": "missed, with an error in a change of 2.7% among films, against a bar of 2% and 22% for predicting no change", "least_change_taken_as_resolved": "4%"}, "mean coordination number": {"bar": "missed, with an error in a change of 13% (15% among films), against a bar of 10% and 69% for predicting no change", "least_change_taken_as_resolved": "17%"}}}, "known_limit": "In the comparison with measurements, five of nine films with much La or Zr had a calculated κ of 1.6 to 1.8 times the measured one, though two of LaLuO₃ had a third too little. So a rise in κ that comes from adding either may not be real.", "atoms_in_the_cell": {"Hf": 21, "O": 66, "Zr": 12}, "density_g_per_cm3": 8.089, "youngs_modulus_gpa": 172.267, "mean_coordination": 6.273, "mean_bond_length_angstrom": 2.116, "formation_energy_ev_per_atom": -3.705, "static_dielectric_constant": 21.056, "refractive_index": 2.144, "tauc_gap_ev": 5.227, "bulk_modulus_gpa": 155.06, "shear_modulus_gpa": 65.509, "electronic_dielectric_constant": 4.454, "hse06_gap_between_levels_at_gamma_ev": 4.894, "failures": [], "structure_from_the_learned_potential": {"cubic_cell_side_angstrom": 10.671, "positions_angstrom": {"Hf": [[9.506, 0.508, 1.558], [9.48, 4.822, 5.691], [7.556, 6.966, 9.985], [4.449, 4.575, 5.675], [6.899, 0.186, 6.468], [6.802, 3.631, 8.207], [4.076, 6.489, 8.32], [8.633, 9.76, 9.038], [4.721, 7.665, 4.002], [3.95, 1.867, 10.257], [4.605, 9.823, 8.399], [7.792, 5.781, 2.746], [8.335, 8.588, 3.957], [2.79, 2.771, 3.042], [9.981, 1.743, 7.857], [10.265, 3.499, 2.836], [4.387, 7.922, 0.736], [0.106, 6.875, 8.331], [6.439, 10.323, 1.054], [2.287, 4.751, 0.167], [7.171, 6.993, 6.605]], "O": [[4.244, 5.908, 10.528], [1.029, 8.032, 2.963], [6.67, 7.308, 3.447], [10.397, 0.163, 9.182], [7.043, 8.811, 5.624], [6.233, 8.491, 0.092], [9.115, 7.349, 2.477], [4.893, 0.025, 10.426], [8.065, 9.961, 2.403], [3.003, 5.615, 6.853], [1.038, 2.531, 4.021], [0.657, 8.188, 9.698], [4.757, 10.583, 6.283], [0.076, 5.063, 7.256], [1.448, 3.983, 1.958], [7.421, 4.838, 9.862], [2.827, 7.09, 4.779], [5.186, 9.253, 2.424], [6.661, 0.741, 4.559], [3.838, 3.448, 1.17], [3.306, 4.533, 3.943], [5.986, 3.54, 4.94], [7.883, 5.014, 6.964], [2.147, 1.087, 10.545], [1.438, 6.349, 1.148], [4.108, 1.203, 8.357], [9.719, 2.588, 5.974], [6.604, 4.026, 2.245], [3.908, 6.804, 2.427], [9.65, 6.174, 10.046], [5.809, 2.904, 9.961], [8.68, 6.686, 5.145], [3.236, 3.21, 6.585], [0.748, 7.899, 6.78], [8.802, 8.468, 10.596], [9.573, 9.85, 4.764], [2.009, 5.99, 9.046], [2.717, 9.109, 0.855], [0.227, 9.75, 0.968], [2.46, 10.035, 7.921], [5.225, 4.738, 7.703], [9.324, 4.893, 1.635], [1.248, 2.09, 7.581], [5.48, 6.397, 5.525], [5.936, 1.298, 2.252], [8.875, 0.176, 7.184], [9.862, 2.443, 1.013], [6.204, 7.01, 8.438], [8.801, 2.919, 8.868], [0.671, 3.963, 9.802], [4.051, 8.162, 7.053], [8.064, 0.33, 10.647], [1.563, 0.04, 5.556], [8.719, 7.775, 8.074], [3.158, 3.593, 9.353], [6.667, 9.879, 8.294], [3.825, 8.256, 9.48], [6.765, 1.989, 7.18], [0.426, 0.4, 2.911], [0.247, 5.152, 4.142], [9.053, 1.767, 3.319], [3.751, 1.801, 4.649], [8.512, 4.158, 3.968], [3.235, 0.832, 2.426], [3.418, 9.379, 4.181], [6.727, 6.23, 1.055]], "Zr": [[1.574, 10.026, 9.819], [4.754, 0.291, 3.798], [9.467, 4.108, 10.409], [1.855, 6.12, 3.293], [1.909, 4.135, 7.84], [2.337, 8.738, 6.083], [3.018, 1.247, 6.608], [10.508, 0.906, 4.806], [10.538, 7.68, 0.973], [5.663, 4.468, 0.543], [7.053, 2.566, 3.642], [1.927, 9.815, 2.542]]}}, "structure_relaxed_by_dft": {"cubic_cell_side_angstrom": 10.659, "positions_angstrom": {"Hf": [[9.507, 0.513, 1.554], [9.462, 4.807, 5.693], [7.534, 6.97, 9.963], [4.445, 4.566, 5.677], [6.908, 0.177, 6.444], [6.788, 3.616, 8.201], [4.064, 6.489, 8.308], [8.663, 9.742, 9.014], [4.718, 7.664, 4.007], [3.957, 1.853, 10.264], [4.633, 9.813, 8.389], [7.776, 5.769, 2.735], [8.319, 8.571, 3.954], [2.789, 2.776, 3.038], [9.974, 1.759, 7.864], [10.258, 3.506, 2.841], [4.361, 7.913, 0.736], [0.103, 6.844, 8.335], [6.462, 10.291, 1.039], [2.28, 4.749, 0.165], [7.155, 6.974, 6.598]], "O": [[4.226, 5.91, 10.51], [1.023, 8.025, 2.976], [6.658, 7.296, 3.44], [10.413, 0.168, 9.155], [7.01, 8.795, 5.605], [6.208, 8.468, 0.081], [9.102, 7.338, 2.48], [4.891, 0.007, 10.415], [8.066, 9.948, 2.395], [2.992, 5.611, 6.846], [1.03, 2.52, 4.003], [0.625, 8.192, 9.676], [4.779, 10.574, 6.295], [0.074, 5.044, 7.25], [1.452, 4.001, 1.963], [7.398, 4.845, 9.857], [2.831, 7.084, 4.779], [5.183, 9.237, 2.418], [6.66, 0.736, 4.535], [3.832, 3.445, 1.175], [3.291, 4.527, 3.956], [5.976, 3.542, 4.916], [7.87, 5.013, 6.973], [2.144, 1.082, 10.515], [1.43, 6.353, 1.139], [4.111, 1.193, 8.363], [9.685, 2.603, 5.968], [6.612, 4.004, 2.224], [3.911, 6.79, 2.429], [9.63, 6.169, 10.038], [5.801, 2.9, 9.941], [8.662, 6.68, 5.143], [3.276, 3.194, 6.605], [0.74, 7.876, 6.784], [8.777, 8.466, 10.598], [9.528, 9.848, 4.782], [1.995, 5.979, 9.038], [2.698, 9.093, 0.872], [0.233, 9.745, 0.967], [2.476, 10.03, 7.895], [5.22, 4.743, 7.699], [9.321, 4.902, 1.639], [1.243, 2.094, 7.528], [5.472, 6.386, 5.518], [5.932, 1.281, 2.218], [8.88, 0.203, 7.17], [9.87, 2.45, 1.017], [6.176, 7.018, 8.426], [8.77, 2.917, 8.866], [0.661, 3.955, 9.79], [4.055, 8.155, 7.04], [8.072, 0.328, 10.62], [1.556, 0.026, 5.539], [8.695, 7.754, 8.075], [3.151, 3.581, 9.352], [6.692, 9.871, 8.281], [3.795, 8.263, 9.47], [6.754, 1.991, 7.145], [0.403, 0.383, 2.926], [0.247, 5.146, 4.151], [9.046, 1.769, 3.309], [3.744, 1.789, 4.635], [8.502, 4.156, 3.966], [3.224, 0.841, 2.403], [3.42, 9.379, 4.177], [6.708, 6.227, 1.058]], "Zr": [[1.599, 9.995, 9.802], [4.758, 0.292, 3.767], [9.445, 4.105, 10.406], [1.854, 6.113, 3.295], [1.912, 4.119, 7.831], [2.327, 8.72, 6.08], [3.029, 1.235, 6.6], [10.484, 0.91, 4.825], [10.513, 7.677, 0.979], [5.66, 4.474, 0.539], [7.056, 2.556, 3.63], [1.919, 9.811, 2.562]]}}, "run_times": ["melt and quench on the learned potential PET-MAD-S 1.6, 2 runs (99 atoms): 6,845 to 6,940 s each on 4 vCPUs (AMD EPYC).", "r²SCAN+rVV10 relaxation in VASP, 6 runs (99 to 102 atoms): 305 to 426 s each on 16 vCPUs (AMD EPYC, Intel Xeon).", "r²SCAN response to a field in VASP, 4 runs (99 to 102 atoms): 1,109 to 2,073 s each on 16 vCPUs (AMD EPYC, Intel Xeon).", "r²SCAN+rVV10 force constants in VASP, 4 runs (99 to 102 atoms): 506 to 821 s each on 16 vCPUs (AMD EPYC, Intel Xeon).", "r²SCAN+rVV10 elastic constants in VASP, 6 runs (99 to 102 atoms): 877 to 1,688 s each on 16 vCPUs (AMD EPYC, Intel Xeon).", "HSE06 levels in VASP, 4 runs (99 to 102 atoms): 206 to 380 s each on 16 vCPUs (AMD EPYC).", "r²SCAN optical spectrum in VASP, 4 runs (99 to 102 atoms): 489 to 1,205 s each on 16 vCPUs (AMD EPYC, Intel Xeon).", "melt and quench on the learned potential PET-MAD-S 1.6 (with VASP's single points, to correct its pressure), 4 runs (99 to 102 atoms): 5,967 to 8,184 s each on 4 vCPUs (AMD EPYC)."]}